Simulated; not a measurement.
{"formula": "VN", "space_group": "Fm-3m", "property": "relaxed structure and ground state", "method": {"name": "r²SCAN", "program": "dft", "in_general": "The crystal is relaxed with density functional theory in a plane-wave PAW code, using r²SCAN, a meta-GGA functional, with spin. DFT starts from a learned potential's guess (PET-MAD or PET-OMat) where that lies near the starting structure, and from the starting structure too where the guess goes far. A few collinear magnetic orders are tried wherever a moment survives, and the relaxation keeps the starting symmetry unless such an order lowers it. All this is at 0 K, for perfectly ordered crystals, without zero-point energy, spin–orbit coupling, a Hubbard U or long-range dispersion forces.", "caveats": ["In our tests r²SCAN made most magnetic metals' net moments too large, a few by over half. A weak moment can be several times too large, and even a large one may not be real."]}, "notes": ["In our tests r²SCAN made most magnetic metals' net moments too large, a few by over half. A weak moment can be several times too large, and even a large one may not be real."], "values": {"volume_Å3_per_atom": 8.92, "density_g_per_cm3": 6.05, "formation_energy_eV_per_atom": -1.223, "cohesive_energy_eV_per_atom": 5.95, "band_gap_eV": 0.0, "magnetic_order": "antiferromagnetic", "net_spin_moment_μB_per_formula_unit": 0.0, "largest_atomic_spin_moment_μB": 1.05}, "structure": {"cell": {"a": 4.148}, "sites": [["V", "4a", 0, 0, 0], ["N", "4b", 0.5, 0.5, 0.5]], "relaxed_in": "r²SCAN", "starting_structure": "a measured one from the Crystallography Open Database", "before_relaxation": {"space_group": "Fm-3m", "cell": {"a": 4.133}, "sites": [["V", "4a", 0, 0, 0], ["N", "4b", 0.5, 0.5, 0.5]]}}, "measured": ["Measured at an unlisted temperature: a = 4.133 Å (Sharygin et al., Minerals, 2020; COD 1557477). The relaxed volume is 1.1% larger."], "notes_on_the_results": {"notes": ["Relaxed VN: space group Fm-3m, 2 atoms in the primitive cell, 8.92 Å³ per atom, 6.05 g/cm³", "Neighbours: V has 6 N at 2.07 Å and 12 V at 2.93 Å [VN₆ octahedron]. N has 6 V at 2.07 Å.", "Formation energy: −1.223 eV per atom, from bcc V (space group Im-3m) and N₂ molecules.", "Cohesive energy: 5.95 eV per atom, from free atoms. The elements' own are V 4.67, N 4.79. The calculated values leave out spin–orbit coupling, which lowers the cohesive energy of this crystal by 0.02 eV per atom, to 5.93. That estimate has only the changes in the elements' own cohesive energies.", "Magnetism: antiferromagnetic, with no net moment. Spins are opposed in 2/3 of the V–V pairs at 2.93 Å and in none at 4.15 Å. The spins form alternating (100) layers, 2.1 Å apart. The pairs that N bridges at over 140° are V–N–V at 4.15 Å (180°), all parallel. The moments within atomic spheres, whose radii are about 0.4 of each atom's shortest bond and so grow with it, are V ±1.05 μB.", "This is the lowest state found from seven collinear starts. On the structure relaxed from parallel spins, rougher runs with fewer k-points give the states these energies in meV per V, by the share of V–V pairs that are opposed: half at 2.90 Å and all at 4.10 Å, −115; this order (2/3 at 2.90 Å and none at 4.10 Å), −112; 7/12 at 2.90 Å and half at 4.10 Å, −109; 2/3 at 2.90 Å and 1/3 at 4.10 Å, −100; parallel (0.3 μB on V), 0. With each relaxed and with the full k-points, this state lies 141 meV per V below parallel spins. The order that is lowest in the list ends 2.9 meV per V above this one. The list leaves out the state without moments, which lies at 0.0.", "This order strains the crystal by up to 2.0%, which is averaged out in the structure above. Before that averaging, V has 6 N (4 at 2.05 and 2 at 2.12 Å).", "Band gap (r²SCAN): none, so it is a metal. The density of states at the Fermi level, averaged over about 0.1 eV, is 0.80 per eV per atom."]}, "run_times": {"this_calculation": ["r²SCAN single point, 11 runs: from 1 s (2 atoms, 15×15×15 k-mesh, light settings) to 22 s (8 atoms, 864 k-points, spin-polarised, light settings) on 4 vCPUs, summing to 89 s.", "r²SCAN single point, 3 runs (8 atoms, spin-polarised): from 13 s to 41 s (both of those: 3,456 k-points) on 16 vCPUs, summing to 69 s.", "r²SCAN relaxation, 6 runs (spin-polarised): from 15 s (2 atoms, 17×17×17 k-mesh, 5 steps) to 36 s (2 atoms, 23×23×23 k-mesh, 5 steps) on 4 vCPUs, summing to 2.4 min.", "r²SCAN relaxation, 6 runs (spin-polarised): from 16 s (8 atoms, 600 k-points, 6 steps) to 1.8 min (8 atoms, 3,456 k-points, 8 steps) on 16 vCPUs, summing to 4.7 min.", "r²SCAN relaxation, with its SCF unconverged (2 atoms, 17×17×17 k-mesh, spin-polarised, 4 steps): 34 s on 4 vCPUs (Intel Xeon).", "r²SCAN single point with band energies (4 atoms, 6,912 k-points, bands at 499 k-points, spin-polarised): 17 s on 16 vCPUs (Intel Xeon).", "Together these used 1.9 vCPU-hours."]}}